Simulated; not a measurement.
{"formula": "Cu2Al2Te3Se", "space_group": "C2", "property": "point defect", "of": {"defect": "Se vacancy"}, "method": {"name": "DD-RSH-CAM supercell at one k-point, with the atoms held where r²SCAN+rVV10 left them after a search in PBEsol, and corrected for its size", "program": "VASP 6.6.1, with our DFT code for the band gap and the permittivities, and pydefect 0.10.1 for the correction", "known_error": "Seven anion vacancies' levels were 0.2 eV from measured ones on average."}, "notes": ["Charges from +2 to −4 were calculated, in a supercell of 48 atoms whose images lie 11.0 Å apart. There, at one mean-value k-point, away from Γ, VASP relaxed 20 defect structures with PBEsol, and then, with r²SCAN+rVV10, the best at each charge that the defect held. A relaxation stops, often at its first step in the second functional, once it is predicted to gain under 4 meV more in the first or 8 meV in the second, and that gain is counted. One that runs out of steps may have up to 50 meV left. The size correction (after Kumagai and Oba) uses a static permittivity of 9.7 to 10.1 by axis.", "Only the nearest neighbours are listed, so longer bonds may be left out.", "The remaining notes are on the crystal's structure and ground state.", "r²SCAN+rVV10 puts Cu's and Ag's filled d levels too high, so such a compound's gap is typically 0.6 to 1.1 eV too narrow, and can close."], "caution": "Some of these results are doubtful; see the notes after them.", "values": {"host_band_gap_eV": 2.48, "stable_charges": [2, 0, -1, -2], "transition_levels": [{"charges": "+2/0", "above_valence_band_eV": 0.32, "below_conduction_band_eV": 2.16}, {"charges": "0/-1", "above_valence_band_eV": 1.39, "below_conduction_band_eV": 1.1}, {"charges": "-1/-2", "above_valence_band_eV": 1.79, "below_conduction_band_eV": 0.7}]}, "structure": {"cell": {"a": 13.076, "b": 5.901, "c": 5.909, "beta": 116.39}, "sites": [["Cu", "4c", 0.1195, 0, 0.8569], ["Al", "4c", 0.1204, 0.474, 0.3827], ["Te", "2a", 0, 0.7421, 0], ["Te", "4c", 0.2498, 0.7359, 0.7594], ["Se", "2b", 0, 0.236, 0.5]], "relaxed_in": "r²SCAN+rVV10", "starting_structure": "a calculated one from the Open Quantum Materials Database"}, "ground_state": {"method": "r²SCAN+rVV10", "program": "our DFT code", "energy_above_hull_meV_per_atom": 13, "magnetic_order": "none"}, "notes_on_the_results": {"notes": ["VASP then ran DD-RSH-CAM on six of the defect's structures and on the perfect cell, with the atoms held. Those are the states that were stable in r²SCAN or might become so, and the hybrid hasn't tested any other charge. The valence-band top is the perfect cell's highest level, moved by r²SCAN's step from its k-point to the true top, and the gap of 2.5 eV is DD-RSH-CAM's by our DFT code. These values leave out spin–orbit coupling, which narrows the ground state's gap by 0.10 eV. DD-RSH-CAM's share of exact exchange falls from 100% at short range to 12% at long range, which is the inverse of the crystal's electronic permittivity, and is half way between at 0.4 Å. In our tests DD-RSH-CAM gives Cu₂O its measured gap, but makes those of CuCl, CuBr and CuI 0.5 to 0.8 eV too wide.", "As the Fermi level rises through the gap, the defect's charge goes from +2 to 0, then −1, then −2. (+2/0) lies 0.32 eV above the valence-band top and 2.16 eV below the conduction-band bottom. It takes more than one electron at once (negative U), and there the charge +1 lies 0.97 eV higher. (0/−1) lies 1.39 eV above the valence-band top and 1.10 eV below the conduction-band bottom. (−1/−2) lies 1.79 eV above the valence-band top and 0.70 eV below the conduction-band bottom.", "Counting from the valence-band top, the study from r²SCAN+rVV10's energies, in HSE06's gap of 2.0 eV, has (0/−1) at 1.29 eV; (−1/−2) at 1.67 eV. That puts (0/−1) 0.75 eV and (−1/−2) 0.38 eV below HSE06's conduction-band bottom.", "At a charge of +2, its 2 nearest Cu (at first 2.43 Å away) move about 0.7 Å outwards, and its 2 nearest Al (at first 2.43 Å away) move about 0.85 Å outwards. At a charge of 0, one Cu atom nearby moves 1.0 Å towards the site, and then has 1 Cu at 2.48 Å, 2 Al at 2.71 to 2.77 Å and 3 Te at 2.85 to 3.01 Å, while one other Cu atom moves 1.0 Å towards the site. At a charge of −1, with one unpaired electron and 63% of the atoms' spin on two Al, two Te and two Cu, one Cu atom nearby moves 1.1 Å towards the site, and then has 1 Cu at 2.42 Å, 2 Al at 2.61 to 2.66 Å and 1 Te at 2.80 Å, while one other Cu atom moves 1.1 Å towards the site. At a charge of −2, one Cu atom nearby moves 1.3 Å towards the site, and then has 1 Cu at 2.36 Å, 2 Al at 2.51 to 2.54 Å and 1 Te at 2.78 Å, while one other Cu atom moves 1.3 Å towards the site.", "At a charge of 0, DD-RSH-CAM leaves a force of 0.8 eV/Å, net of any in the perfect cell, on an atom, so that state might gain up to some tenths of an eV by relaxing."]}, "run_times": {"this_property": ["Our DFT code, r²SCAN DFPT permittivity and Born charges with their ground state (8 atoms, 128 k-points, further k-points of its own for the field's response): 50 s on 16 vCPUs (AMD EPYC).", "Our DFT code, RPA@r²SCAN dielectric matrix at one q-point with its ground state (8 atoms, 4 k-points, 852 empty bands, 150 eV screening cutoff): 18 s on 16 vCPUs (AMD EPYC).", "Our DFT code, DD-RSH-CAM single point (8 atoms, 75 k-points): 95 s on 16 vCPUs (AMD EPYC).", "Our DFT code, DD-RSH-CAM's screened stand-in single point with band energies (8 atoms, 75 k-points, bands at 3 k-points): 2.3 min on 16 vCPUs (AMD EPYC).", "Our DFT code, r²SCAN single point, 2 runs (8 atoms): 12 s (48 k-points) and 21 s (200 k-points) on 4 vCPUs (AMD EPYC).", "Our DFT code, r²SCAN single point with band energies, 3 runs (8 atoms): from 11 s (48 k-points, bands at 20 k-points) to 24 s (48 k-points, bands at 106 k-points) on 4 vCPUs (AMD EPYC), summing to 57 s.", "Our DFT code, HSE06 single point with band energies (8 atoms, 75 k-points, bands at 3 k-points): 2.0 min on 16 vCPUs (AMD EPYC).", "Our DFT code, r²SCAN DFPT Γ-point phonons, permittivity and Born charges with their ground state (8 atoms, 128 k-points, further k-points of its own for the field's response): 1.7 min on 16 vCPUs (AMD EPYC).", "pydefect, finite-size charge corrections, 29 runs: 2 to 6 s each on 4 vCPUs, summing to 80 s.", "Its runs, timed or not, include those on the perfect crystal, and the semilocal search for the defect's structures."]}}